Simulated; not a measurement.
{"formula": "HgTe", "space_group": "Fm-3m", "property": "phonon spectrum", "method": {"name": "harmonic phonons by finite displacements in r²SCAN+rVV10", "program": "Our DFT code for the forces and phonopy 4.13 for the interpolation, with our own scripts for the force constants and sums", "known_error": "In our tests of r²SCAN, 11 of 136 crystals with a measured structure had an imaginary mode, and in 7 crystals whose lowest mode was at 20i to 73i cm⁻¹, VASP's lay within 9 cm⁻¹ of it."}, "notes": ["The force constants are from frozen waves at 8 distinct wavevectors, on a superlattice that is at least 17 Å across. The softest waves were calculated again with more k-points.", "The electrons are smeared by 0.15 eV, which weakens any anomaly that comes from the Fermi surface.", "The zone's boundary is listed only where a wave doubles the cell.", "In a metal an imaginary mode can depend on the functional: in our test on a compound without moments, one of about 70i cm⁻¹ in r²SCAN was a real 75 in PBEsol.", "The k-points can move a metal's low modes far: in our tests a denser mesh raised one by half in one metal, and made a large imaginary one real in another.", "The dispersion's lines are in the reciprocal axes of the conventional cell, and run from Γ up to the wave that doubles the primitive cell. A point with * is interpolated, which is least sure for the lowest branches, and can make a real mode imaginary. A mode with * that lies below the lowest calculated one may be the interpolation's own error.", "A negative frequency is an imaginary one.", "Wavevectors q are in the reciprocal axes of the conventional cell.", "The values leave out spin–orbit coupling.", "The remaining notes are on the crystal's structure and ground state.", "A real form can lie above another if it is made at high pressure or temperature. DFT can also misrank two forms, as r²SCAN puts rutile above anatase, and hcp Co above bcc."], "caution": "Some of these results are doubtful; see the notes after them.", "values": {"has_imaginary_modes": true, "most_imaginary_frequency_cm-1": -19, "most_imaginary_at": "q = (1/2, 1/2, 0)", "highest_frequency_cm-1": 131, "optical_frequencies_at_gamma_cm-1": [87, 87, 87], "frequencies_at_zone_boundary_cm-1": {"L": [-17, -17, 66, 66, 86, 110], "X": [28, 28, 41, 106, 106, 131]}, "dispersion_cm-1": {"(ζ, 0, 0)": {"ζ = 0": [0, 0, 0, 87, 87, 87], "ζ = 1/4*": [19, 19, 29, 77, 88, 88], "ζ = 1/2": [25, 25, 64, 73, 96, 96], "ζ = 3/4*": [25, 25, 59, 105, 105, 112], "ζ = 1": [28, 28, 41, 106, 106, 131]}, "(ζ, ζ, 0)": {"ζ = 0": [0, 0, 0, 87, 87, 87], "ζ = 1/4*": [-17, 26, 50, 68, 87, 89], "ζ = 5/12*": [-29, 34, 65, 72, 91, 100], "ζ = 1/2": [-19, 35, 65, 76, 94, 108], "ζ = 3/4*": [38, 42, 58, 80, 104, 128], "ζ = 1": [28, 28, 41, 106, 106, 131]}, "(ζ, ζ, ζ)": {"ζ = 0": [0, 0, 0, 87, 87, 87], "ζ = 1/8*": [12, 12, 33, 80, 80, 90], "ζ = 1/4": [16, 16, 61, 68, 68, 98], "ζ = 3/8*": [-10, -10, 65, 65, 79, 107], "ζ = 1/2": [-17, -17, 66, 66, 86, 110]}}, "density_of_states": {"bin_width_cm-1": 10, "percent_of_modes": [1, 2, 6, 13, 9, 7, 14, 12, 7, 7, 10, 7, 3, 0], "percent_imaginary": 2.5}, "mean_frequency_cm-1": null, "zero_point_energy_meV_per_atom": null, "vibrational_entropy_J_per_K_mol_atoms": null, "isochoric_heat_capacity_J_per_K_mol_atoms": null}, "measured": ["Measured on HgTe (zinc blende, F-43m): highest zone-centre phonon 116 cm⁻¹ (film, 1.5 K, resonant Raman scattering)."], "structure": {"cell": {"a": 6.045}, "sites": [["Hg", "4a", 0, 0, 0], ["Te", "4b", 0.5, 0.5, 0.5]], "relaxed_in": "r²SCAN+rVV10", "starting_structure": "a calculated one from the Materials Project"}, "ground_state": {"method": "r²SCAN+rVV10", "program": "our DFT code", "energy_above_hull_meV_per_atom": 94, "magnetic_order": "none"}, "notes_on_the_results": {"notes": ["There are imaginary modes at 2 of the 8 wavevectors that were calculated. The lowest calculated mode is 19i cm⁻¹ at q = (1/2, 1/2, 0). It has 100% of its kinetic energy on Te, and moves the atoms mostly across the wavevector. Te moves furthest. So the crystal, as calculated, would probably distort at 0 K, unless zero-point motion prevents it. Heat can make such a structure stable, which harmonic phonons can't show.", "The sums over the modes don't count as values, since they need every mode to be real. With every imaginary mode, which is 2.5% of all, taken as a real one of the same size, the sums over the zone give a mean frequency of 68 cm⁻¹, a zero-point energy of 12.6 meV per atom, and at 298 K an entropy of 56.2 and a heat capacity of 24.7 J/(K·mol of atoms).", "The remaining notes are on the crystal's structure and ground state.", "The crystal's relaxation moved far from the starting structure.", "The crystal's relaxation began in space group Cmcm with 4 atoms in the primitive cell, and ended within 0.03 Å of the higher symmetry of space group Fm-3m.", "The crystal lies 94 meV per atom above another structure of this formula, a measured one (COD 1537778) in space group F-43m."]}, "run_times": {"this_property": ["Our DFT code, r²SCAN+rVV10 single point, 2 runs (2 atoms): 9 s (16×16×16 k-mesh) and 16 s (24×24×24 k-mesh) on 4 vCPUs (AMD EPYC).", "Our DFT code, r²SCAN+rVV10 single point, 13 runs: from 18 s (4 atoms, 2,048 k-points) to 2.9 min (8 atoms, 3,456 k-points) on 16 vCPUs (AMD EPYC), summing to 13 min.", "phonopy, phonon spectrum and thermal properties from given force constants (2 atoms): 1 s on 4 vCPUs (Intel Xeon).", "phonopy, phonon density of states from given force constants (2 atoms): 2 s on 4 vCPUs (Intel Xeon).", "phonopy, phonon dispersion from given force constants (2 atoms): 1 s on 4 vCPUs (Intel Xeon).", "Together these used 3.6 vCPU-hours."]}}